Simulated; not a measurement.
{"formula": "BaV7O9", "space_group": "P4/mmm", "property": "magnetic ground state among collinear orders", "method": {"name": "r²SCAN+U (U = 1 eV on V)", "program": "dft", "known_error": "On oxides and halides with a U in our tests, it told rightly whether a magnet has a net moment or is an antiferromagnet in 158 of 184, missed measured ordered moments by 0.3 μB on average, and gave an order to 10 of 11 that really have none. Its competing phases and elements may have used one too. Put on one zero, their energies agreed within 0.13 meV per atom in nine of ten, but about one magnetic run in fifty ended in another state."}, "notes": ["The moments are spins alone, and a site's is that within a sphere whose radius is about 0.4 of its atom's shortest bond.", "A label such as V1 counts that element's sites, in the structure's order."], "caution": "Some of these results are doubtful; see the notes after them.", "structure": {"cell": {"a": 3.992, "c": 12.031}, "sites": [["Ba", "1a", 0, 0, 0], ["V", "1d", 0.5, 0.5, 0.5], ["V", "2h", 0.5, 0.5, 0.163], ["V", "4i", 0, 0.5, 0.3331], ["O", "1c", 0.5, 0.5, 0], ["O", "2e", 0, 0.5, 0.5], ["O", "2g", 0, 0, 0.3361], ["O", "4i", 0, 0.5, 0.174]], "relaxed_in": "r²SCAN+U (U = 1 eV on V)", "starting_structure": "a guess, made by putting other elements into another crystal's structure, and relaxing or resizing it with learned potentials"}, "values": {"magnetic_order": "antiferromagnetic", "kind_of_order_is_decided_in_this_method": false, "net_moment_μB_per_formula_unit": 0.0, "site_moments_μB": {"V1": [1.39, -1.39], "V2": [1.42, -1.42], "V3": [1.34, -1.34, 1.21, -1.21], "O4": [0.08, -0.08, 0.0]}, "list_of_orders": [{"order": "the ground state's order (spins opposed in all of the V3–V3 pairs at 2.85 Å, all of the V2–V2 pairs at 3.94 Å, none of the V1–V1 pairs at 4.03 Å, all of the V3–V3 pairs at 4.13 Å and all of the V1–V2 pairs at 4.20 Å)", "energy_meV_per_magnetic_atom": -271}, {"order": "spins opposed in all of the V3–V3 pairs at 2.85 Å, all of the V2–V2 pairs at 3.94 Å, none of the V1–V1 pairs at 4.03 Å, all of the V3–V3 pairs at 4.13 Å and half of the V1–V2 pairs at 4.20 Å", "energy_meV_per_magnetic_atom": -261}, {"order": "spins opposed in all of the V3–V3 pairs at 2.85 Å, all of the V2–V2 pairs at 3.94 Å, none of the V1–V1 pairs at 4.03 Å, none of the V3–V3 pairs at 4.13 Å and half of the V1–V2 pairs at 4.20 Å", "energy_meV_per_magnetic_atom": -260}, {"order": "spins opposed in half of the V3–V3 pairs at 2.85 Å, all of the V2–V2 pairs at 3.94 Å, all of the V1–V1 pairs at 4.03 Å, all of the V3–V3 pairs at 4.13 Å and all of the V1–V2 pairs at 4.20 Å", "energy_meV_per_magnetic_atom": -221}, {"order": "parallel spins", "energy_meV_per_magnetic_atom": 0}]}, "ground_state": {"method": "r²SCAN+U", "program": "dft", "energy_above_hull_meV_per_atom": 186}, "notes_on_the_results": {"notes": ["By their coarse meshes of k-points, the list's energies can be several meV off.", "The lowest calculated mixture of competing phases rests on the fitted energy of V, with which that metal's compounds are usually off by 0.1 eV for each of its atoms, and seldom by over 0.3. Alloys and other metal-rich compounds of V are left out in r²SCAN+U, and one of them might lower the mixture.", "The magnetic order is undecided, since the states that were compared may fill their orbitals differently. The values are for the one that ends lowest. Spins are opposed in all of the V3–V3 pairs at 2.82 Å and in half of the V1–V3 pairs at 2.83 Å. The pairs that O bridges at over 140° are V–O–V at 3.92 Å (180°) and 4.02 Å (180°), all opposed; and V–O–V at 3.99 Å (172 to 180°), all parallel.", "This is the lowest state found from 39 collinear starts. The list's distances and energies, per V, are from rougher runs with fewer k-points, on the structure relaxed from parallel spins. With the two compared states relaxed and with the full k-points, this state lies 310 meV per V below parallel spins. The list leaves out further states, from −259 up.", "This order drops a symmetry axis through the V ions, whose partly filled d level can then take a filling of its orbitals that parallel spins may have missed. So its difference from parallel spins may not be a coupling of the spins, and the order is in doubt.", "In its magnetic order, a distortion shifts atoms by up to 0.04 Å, which is averaged out in the structure that is given. Before that averaging, half of V3 has 4 O (1 at 1.90, 2 at 2.00 and 1 at 2.04 Å) and half has 4 O (1 at 1.93, 1 at 1.98 and 2 at 2.00 Å).", "The electrons with a U may settle in several states, and this is the lowest that a search found in this cell. A run that starts from free atoms' orbitals, with high parallel spins, ends instead in another metallic state. Before DFT's relaxation, which may have begun from a structure that a learned potential had relaxed, that lies 13 meV per atom above the lowest state that a search of the orbitals finds.", "The crystal comes out as a metal with its U, which suits insulators: a U favours moments, and an order of charges or orbitals that would open a gap can be missed."]}}